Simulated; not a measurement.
{"material": "amorphous Si₃₈Ge₃₁Se₃₁", "nominal_atomic_percent": {"Ge": 31.0, "Se": 31.0, "Si": 38.0}, "how_its_cells_were_made": "A learned potential (a NEP) cooled 6 melts of about 100 atoms (starting temperature 1200 K) at 0.7 K/ps, under 0.3 GPa, and another, PET-MAD, annealed them. VASP, in r²SCAN+rVV10 without spin, then relaxed each glass's atoms and volume at 0 K. The melts were cooled under a load, which was chosen to bring six trial glasses near their measured densities. So fast a quench leaves more disorder than a real glass has, and the composition may really crystallise or unmix.", "cells": 6, "density": {"method": "The volume that VASP's r²SCAN+rVV10 gave after the learned potential's quench.", "known_error": "It was about 4% under the measured density in 32 chalcogenide glasses and films.", "g_per_cm3": 3.97}, "thermal_conductivity": {"method": "Calculated by the harmonic theory of Allen and Feldman, in r²SCAN+rVV10 without spin, by our plane-wave PAW DFT code. That relaxed each cell's atoms again at its volume, to 0.003 eV/Å, and found its force constants by perturbation theory, at 300 eV and Γ. They were interpolated to 4×4×4 wavevectors, with the long-ranged forces of the Born charges. Those forces are left out in cells 1, 2 and 5, where the filled and empty levels at that k-point, which may be a defect's, lie within 0.5 eV, and the levels there are smeared by 0.05 eV. A mode's diffusivity sums its couplings to the others by the heat flux, and we gave that sum's delta function a Gaussian's standard deviation of 0.6 to 0.63 meV, which is four spacings of the lower half of the modes. The modes have Bose–Einstein statistics, and the structure is frozen at every temperature. Anharmonicity, the long free paths of sound waves, any electrons' heat and a film's interfaces are left out.", "known_error": "It usually reads low, and it failed its check on changes. For about 35 chalcogenide glasses and films at room temperature, it gave a median of about 0.75 of the measured value, and 0.6 to 1.15 for eight in ten. Most bulk selenides read about 0.7, as did Ge₂Sb₂Te₅, the best-measured film, while one laboratory's films and two Te-rich glasses mostly read high. It followed the changes among bulk Ge–Ga–Se glasses, but among like tellurides it did worse than assuming none. Other temperatures are unchecked, and many such glasses soften or crystallise below 600 K.", "numerical_tests": "In tests on about ten chalcogenide cells, another k-point moved the value at 300 K by up to 4%, and the recommended 500 eV by about 1% at most. Leaving out the Born charges' forces lowered it by 2 to 6%. VASP's force constants, with our own sum, gave 7% more in one cell. Twice the atoms moved GeSe₂'s by −1 ± 3%.", "at_300_k_w_per_m_k": 0.262, "its_standard_error_over_the_cells": 0.003, "by_cell_at_300_k_w_per_m_k": {"1": 0.269, "2": 0.25, "3": 0.268, "4": 0.259, "5": 0.257, "6": 0.269}, "thermal_diffusivity_at_300_k_mm2_per_s": 0.172, "by_temperature_w_per_m_k": {"100 K": 0.213, "150 K": 0.239, "200 K": 0.251, "250 K": 0.258, "300 K": 0.262, "400 K": 0.266, "500 K": 0.268, "600 K": 0.27}}, "minimum_thermal_conductivity": {"method": "Cahill and Pohl's formula, for comparison, with the speeds of sound from Voigt's averages of VASP's r²SCAN+rVV10 elastic constants. For those a learned potential proposed how the ions follow a strain.", "known_error": "It reads high. For about 35 chalcogenides, the value at 300 K was a median 1.3 times the measured one, and 1.1 to 2.1 for eight in ten. Such cells' Young's moduli average about 14% under the measured ones, so the speeds are probably a little low.", "longitudinal_and_transverse_speeds_km_per_s": [4.22, 2.47], "at_300_k_w_per_m_k": 0.58, "at_high_temperature_w_per_m_k": 0.61}, "thermodynamics": {"method": "Our harmonic sums over the same r²SCAN+rVV10 modes of our DFT code, at constant volume.", "known_error": "They weren't checked against measurements. They leave out anharmonicity, expansion, the glass transition and the configurational entropy.", "heat_capacity_j_per_g_k": {"100 K": 0.229, "150 K": 0.298, "200 K": 0.341, "250 K": 0.368, "300 K": 0.385, "400 K": 0.404, "500 K": 0.414, "600 K": 0.419}, "vibrational_entropy_at_300_k_j_per_k_and_mole_of_atoms": 31.0, "zero_point_energy_mev_per_atom": 40.8}, "vibrations": {"method": "Our sums over the same harmonic r²SCAN+rVV10 modes and Allen–Feldman diffusivities of our DFT code, with the cells pooled. A participation ratio is 1 where all atoms share a mode's energy equally.", "known_error": "They weren't checked against measurements. In four cells of various glasses, VASP's wavenumbers agreed within about 5 cm⁻¹ (root mean square). So small a cell describes the lowest band poorly, and overstates a localised mode's participation ratio.", "columns": ["per cent of the modes", "their mean diffusivity in mm²/s", "per cent of the conductivity at 300 K", "their mean participation ratio at Γ", "per cent of the infrared intensity at Γ, by the Born charges of cells 3, 4 and 6"], "by_wavenumber_per_cm": {"0 to 50": [5.1, 0.56, 18.8, 0.21, 0.9], "50 to 100": [20.3, 0.285, 37.4, 0.37, 5.4], "100 to 150": [17.3, 0.205, 22.5, 0.41, 7.6], "150 to 200": [10.0, 0.156, 9.6, 0.3, 10.7], "200 to 250": [9.8, 0.09, 5.3, 0.24, 8.6], "250 to 300": [7.4, 0.044, 1.9, 0.18, 8.7], "300 to 350": [5.8, 0.031, 1.0, 0.11, 12.1], "350 to 400": [9.3, 0.04, 1.9, 0.12, 20.5], "400 to 450": [8.1, 0.032, 1.2, 0.1, 20.1], "450 to 500": [5.2, 0.014, 0.3, 0.07, 4.8], "500 to 550": [1.4, 0.006, 0.0, 0.04, 0.5], "550 to 600": [0.1, 0.0, 0.0, 0.03, 0.0]}}, "dielectric_response": {"method": "Perturbation theory in r²SCAN+rVV10 by our DFT code, on one shifted k-point, with the ions' part from the harmonic modes at Γ. One soft mode can dominate that part in a cell, so these are medians over cells 3, 4 and 6.", "known_error": "These weren't checked against measurements, and defect levels in a quenched cell's gap can inflate them. In 99 chalcogenide cells the electronic constant was a median 6% above that of a method in VASP, and the static one 9%. In cells 3, 4 and 6, the program warned that the k-points may be too few for this response.", "electronic_dielectric_constant": 12.8, "static_dielectric_constant": 16.5, "mean_born_charges_e": {"Ge": 0.64, "Se": -1.8, "Si": 0.96}}, "run_times": ["r²SCAN+rVV10 relaxation, perturbation theory and Allen–Feldman sums in our DFT code, 3 runs (100 atoms): 586 to 868 s each on 16 vCPUs (AMD EPYC, Intel Xeon).", "r²SCAN+rVV10 relaxation, perturbation theory with a field and Allen–Feldman sums in our DFT code, 3 runs (100 atoms): 609 to 673 s each on 16 vCPUs (AMD EPYC)."]}